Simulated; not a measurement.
{"formula": "AgGaOS", "space_group": "P2_1/c", "property": "Bader charges", "method": {"name": "r²SCAN, with Bader's analysis of the density", "program": "our DFT code", "known_error": "In our tests on over 100 crystals, our DFT code's and VASP's mean charges of an element differed by 0.01 e in the median, and by about 0.3 e at most, in perchlorates, where our DFT code's match a calculation with all the electrons."}, "notes": ["A Bader charge is not an oxidation state: in a salt it's usually smaller, and in an alloy it also counts how the atoms share the space.", "Our own script averages the atoms' charges, and gives any maximum of the density on a bond between two like atoms of a non-metal or metalloid to those atoms.", "The remaining notes are on the crystal's structure and ground state.", "r²SCAN puts Cu's and Ag's filled d levels too high, so such a compound's gap is typically 0.6 to 1.1 eV too narrow, and can close."], "caution": "The crystal's structure or ground state is in some doubt; see the notes after the results.", "values": {"mean_charges_e": {"Ag": 0.37, "Ga": 1.76, "O": -1.31, "S": -0.82}, "mean_basin_volumes_Å3": {"Ag": 19.4, "Ga": 10.6, "O": 16.6, "S": 26.7}}, "structure": {"cell": {"a": 9.218, "b": 5.508, "c": 5.834, "beta": 98.09}, "sites": [["Ag", "4e", 0.0398, 0.2183, 0.3365], ["Ga", "4e", 0.3992, 0.0887, 0.3128], ["O", "4e", 0.4578, 0.1626, 0.6294], ["S", "4e", 0.1906, 0.5384, 0.6181]], "relaxed_in": "r²SCAN", "starting_structure": "a calculated one from the Open Quantum Materials Database"}, "ground_state": {"method": "r²SCAN", "program": "our DFT code", "energy_above_hull_meV_per_atom": 103, "magnetic_order": "none"}, "notes_on_the_results": {"notes": ["The remaining notes are on the crystal's structure and ground state.", "The crystal's relaxation began in space group P2_1 with 16 atoms in the primitive cell, and ended within 0.03 Å of the higher symmetry of space group P2_1/c.", "Started from a learned potential's guess instead, DFT relaxes the crystal into another form, with space group P2_1/c and 18.66 Å³ per atom, which is 7 meV per atom lower, and which the energy above the hull doesn't count."]}, "run_times": {"this_property": ["Our DFT code, r²SCAN single point with Bader charges (16 atoms, 150 k-points): 12 s on 16 vCPUs (AMD EPYC)."]}}